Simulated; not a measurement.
{"formula": "AgAu6Zn2", "space_group": "C2/m", "property": "Mössbauer parameters", "of": {"nucleus": "197Au"}, "method": {"name": "r²SCAN", "program": "dft", "known_error": "Those of linear gold(I) were 11 to 38% too small, and those of square-planar gold(III) up to 1.9 mm/s off, most of all where the measured one is near zero."}, "notes": ["Spin–orbit coupling is left out, which can move the gradients at and beside Au. In our tests it moved some heavy elements' by next to nothing, and Bi's in Bi₂Se₃ by over half.", "Where the asymmetry is near 1, the signs and Vzz's axis say little."], "caution": "Some of these results are doubtful; see the notes after them.", "values": {"sites": {"Au1": {"isomer_shift_mm_per_s": null, "quadrupole_splitting_mm_per_s": 0.38, "Vzz_1e21_V_per_m2": 3.21, "asymmetry": 0.86, "Vzz_axis": "along a"}, "Au2": {"isomer_shift_mm_per_s": null, "quadrupole_splitting_mm_per_s": 1.07, "Vzz_1e21_V_per_m2": 9.03, "asymmetry": 0.85, "Vzz_axis": "at 52° to its shortest bond (to Zn)"}, "Au3": {"isomer_shift_mm_per_s": null, "quadrupole_splitting_mm_per_s": 0.78, "Vzz_1e21_V_per_m2": 7.03, "asymmetry": 0.5, "Vzz_axis": "at 22° to its shortest bond (to Zn)"}}}, "structure": {"cell": {"a": 9.022, "b": 4.27, "c": 8.435, "beta": 111.65}, "sites": [["Ag", "2a", 0, 0, 0], ["Au", "4i", 0.0122, 0, 0.6735], ["Au", "4i", 0.3444, 0, 0.0945], ["Au", "4i", 0.3252, 0, 0.4357], ["Zn", "4i", 0.3322, 0, 0.7644]], "relaxed_in": "r²SCAN", "starting_structure": "a calculated one from the Alexandria database"}, "ground_state": {"method": "r²SCAN", "program": "dft", "energy_above_hull_meV_per_atom": 26, "magnetic_order": "none"}, "notes_on_the_results": {"notes": ["The parameters are for atoms at rest. Velocities are for the γ ray of 77.3 keV. The splitting has the sign of eQVzz, for the ground level's tabulated quadrupole moment Q of +547 mb (Stone, IAEA, INDC(NDS)-0833, 2021). A site's number counts its element's sites in the structure's order.", "At Au1 the isomer shift comes out as +0.13 mm/s.", "At Au1, a coarser mesh of k-points changes the quadrupole splitting by 0.03 mm/s.", "At Au2 the isomer shift comes out as +0.85 mm/s.", "At Au3 the isomer shift comes out as +0.39 mm/s.", "By Löwdin's projections in the DFT code, Au1's d orbitals hold 9.78 electrons, and dxy + dx²−y² − (dxz + dyz)/2 − dz² is +0.01, with z along the axis of Vzz; Au2's d orbitals hold 9.78 electrons, and dxy + dx²−y² − (dxz + dyz)/2 − dz² is −0.01, with z along the axis of Vzz; Au3's d orbitals hold 9.79 electrons, and dxy + dx²−y² − (dxz + dyz)/2 − dz² is 0.00, with z along the axis of Vzz. These counts move charge from anions to cations, so they compare only between sites with like neighbours, and to about 0.03 electron. A positive imbalance makes Vzz more positive, but uneven p orbitals, which aren't counted, often outweigh it.", "The isomer shift is against a source in Pt, from the density at the nucleus by a straight line that is fitted to the measured shifts of 12 sites. It misses those by nearly a fifth of their range, so the shift isn't given as a value."]}, "run_times": {"this_property": ["r²SCAN single point with electric field gradients (9 atoms, 2,700 k-points): 90 s on 16 vCPUs (Intel Xeon).", "r²SCAN single point with electric field gradients on a coarser k-mesh as a check (9 atoms, 1,344 k-points): 1.7 min on 4 vCPUs (Intel Xeon).", "r²SCAN single point (9 atoms, 648 k-points): 20 s on 16 vCPUs (AMD EPYC).", "Together these used 36 vCPU-minutes."]}}